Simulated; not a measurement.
{"formula": "FeB4", "space_group": "P6_3/mmc", "property": "magnetocrystalline anisotropy and orbital moments", "method": {"name": "r²SCAN with spin–orbit coupling, in the projected form, by second variation, summed by tetrahedra", "program": "dft", "known_error": "On 20 ferromagnetic metals in our tests, given their measured structures and orders, it had the measured easy direction for 16 and the anisotropy constant within a factor of two for 10, but another order can reverse its sign. r²SCAN has no unique form for spins that can tilt. On 60 random magnets with small cells, in the DFT code but with smearing, older PAW data and coarser k-meshes, the spin–orbit part in its multicollinear form, which we trust less, differed from the projected form's by a median of 21%, and had the other sign for 6. In the projected form, second variation came within 10% of self-consistent runs for 56 of the 58 of those that had both."}, "notes": ["The anisotropy is for 0 K, and includes the dipolar energy. We haven't tested the orbital moments against measurements.", "An element's sites are numbered as they come in the structure.", "The remaining notes are on the crystal's structure and ground state.", "r²SCAN puts the magnetic metals Cr, Fe and Co too low in energy beside many of their compounds, so one that has been made can seem unstable, most of all where that element is among its competing phases.", "r²SCAN can give a metal moments that are too large, or that the real one lacks, and can choose the wrong order."], "caution": "The crystal's structure or ground state is in some doubt; see the notes after the results.", "values": {"anisotropy_constant_MJ_per_m3": -2.04, "anisotropy_energy_meV_per_magnetic_atom": -0.45, "easy_plane_at_right_angles_to": "c", "direction_is_clear_of_the_k_point_error": true, "field_that_turns_it_out_of_the_plane_T": 14, "spin_magnetisation_T": 0.37, "orbital_moments_μB": {"spins along c": {"Fe": 0.011}, "spins along a": {"Fe": 0.012}}}, "structure": {"cell": {"a": 2.868, "c": 10.037}, "sites": [["Fe", "2c", "1/3", "2/3", 0.25], ["B", "4f", "1/3", "2/3", 0.0437], ["B", "4f", "1/3", "2/3", 0.6246]], "relaxed_in": "r²SCAN", "starting_structure": "a calculated one from the Open Quantum Materials Database"}, "ground_state": {"method": "r²SCAN", "program": "dft", "energy_above_hull_meV_per_atom": 52, "magnetic_order": "ferromagnetic"}, "notes_on_the_results": {"notes": ["Spin–orbit coupling is added to the collinear state by second variation. In r²SCAN the spin moments within atomic spheres are Fe 1.25, B2 −0.03 μB.", "The spins lie in the plane at right angles to c. Along c they cost 0.45 meV per magnetic atom more, so K = −2.04 MJ/m³, to within about 0.04 from the k-points and how they are summed.", "In meV per magnetic atom, the energy along a less that along c is made of −0.44 from spin–orbit coupling in second variation with smearing, +0.00 from removing the smearing and −0.02 from the dipolar fields between the atoms (without a sample's shape). Half the change in each element's spin–orbit energy is Fe −0.44, B +0.00. That splits what two elements cause together equally between them, and would add up to the first part if second order were exact.", "Orbital moments are means over a site's atoms, projected on orthogonalised (Löwdin) atomic orbitals, in second variation, and positive where parallel to the atom's spin.", "As a magnet it has no easy axis, and so no magnetic hardness.", "The dipolar part is summed over the spin density of the run without spin–orbit coupling. It leaves out each atom's field on itself, taking an atom to be all the points that lie nearest to it.", "In its projected form, r²SCAN sees the spin density only along the direction that is being tested, so a tilt of the spins away from that direction has no exchange field.", "The finest k-mesh has 5,408 points. The directions' energies are summed on it by tetrahedra, which have no smearing but converge more slowly with the k-mesh. The density, the spin and orbital moments and the elements' shares have a Gaussian smearing of 0.1 eV. The PAW data and the cutoff, of 561 eV, are the defaults of the DFT code.", "The remaining notes are on the crystal's structure and ground state.", "Another structure of this formula, a measured one (COD 1512396) in space group Pnnm, lies 38 meV per atom below the crystal."]}, "run_times": {"this_property": ["r²SCAN single point (10 atoms, 676 k-points, spin-polarised): 11 s on 4 vCPUs (Intel Xeon).", "NumPy and SciPy, dipolar sum over the spin density: 5 s on 4 vCPUs (Intel Xeon).", "r²SCAN single point with force-theorem magnetic anisotropy, continued from the converged state (10 atoms, 676 k-points, 5,408-point k-mesh for the non-self-consistent bands, spin-polarised): 81 s on 4 vCPUs (Intel Xeon).", "Together these used 6.5 vCPU-minutes."]}}